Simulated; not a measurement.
{"formula": "Sn(BF4)2", "space_group": "C2/m", "property": "electronic permittivity and Born charges", "method": {"name": "HSE06 perturbation theory, with the ions held, on the structure from r²SCAN+rVV10", "program": "dft", "known_error": "In our tests of HSE06 on 19 crystals without moments, the electronic permittivity was typically 2% from the measured one, and at worst 35% too low."}, "notes": ["The indices and the reflectance, at normal incidence, hold well below the gap and above the vibrations, and the polarisability is by Clausius and Mossotti's relation. A single permittivity is a mean over directions, and the single index and the reflectance follow from the mean electronic permittivity. The principal indices are listed lowest first, and the birefringence is their spread.", "Tensors have x along a and y in the plane of a and b, and a Born tensor is that of the atom at its site's listed position, with a row for each direction of the field. An element's sites are numbered in the structure's order.", "The values leave out spin–orbit coupling.", "The remaining notes are on the crystal's structure and ground state.", "The gap of a halide in r²SCAN+rVV10 is typically 25 to 35% too narrow, by our tests."], "caution": "Some of these results are doubtful; see the notes after them.", "values": {"electronic_permittivity": 2.33, "refractive_index": 1.53, "principal_refractive_indices": [1.505, 1.523, 1.555], "birefringence": 0.05, "reflectance_below_the_gap": 0.044, "electronic_polarisability_Å3_per_formula_unit": 9.39, "electronic_permittivity_tensor": [[2.37, 0, -0.05], [0, 2.26, 0], [-0.05, 0, 2.37]], "born_charges_e": [{"site": "Sn", "mean": 3.35, "tensor": [[3.24, 0, -0.46], [0, 3.12, 0], [-0.4, 0, 3.69]]}, {"site": "B", "mean": 2.5, "tensor": [[2.64, 0, -0.02], [0, 1.95, 0], [-0.16, 0, 2.91]]}, {"site": "F1", "mean": -1.11, "tensor": [[-0.59, 0, -0.01], [0, -0.5, 0], [0.07, 0, -2.25]]}, {"site": "F2", "mean": -1.09, "tensor": [[-1.25, 0, -0.46], [0, -1.14, 0], [-0.43, 0, -0.88]]}, {"site": "F3", "mean": -0.99, "tensor": [[-1.21, 0.09, 0.36], [0.01, -0.94, -0.05], [0.36, -0.15, -0.82]]}]}, "structure": {"cell": {"a": 9.381, "b": 4.92, "c": 6.024, "beta": 113.25}, "sites": [["Sn", "2a", 0, 0, 0], ["B", "4i", 0.2057, 0, 0.6922], ["F", "4i", 0.1634, 0, 0.4424], ["F", "4i", 0.3686, 0, 0.8103], ["F", "8j", 0.1459, 0.2293, 0.7634]], "relaxed_in": "r²SCAN+rVV10", "starting_structure": "a calculated one from the Alexandria database"}, "ground_state": {"method": "r²SCAN+rVV10", "program": "dft", "energy_above_hull_meV_per_atom": 0, "magnetic_order": "none"}, "notes_on_the_results": {"notes": ["The structure's stability wasn't tested in HSE06. In r²SCAN+rVV10 a vibration at Γ is imaginary, at 77i cm⁻¹."]}, "run_times": {"this_property": ["HSE06 single point (11 atoms, 3×3×3 k-mesh): 11 s on 16 vCPUs (Intel Xeon).", "HSE06 DFPT permittivity and Born charges with their ground state (11 atoms, 3×3×3 k-mesh, further k-points of its own for the field's response): 30 s on 16 vCPUs (Intel Xeon).", "Together these used 11 vCPU-minutes."]}}